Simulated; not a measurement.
{"formula": "FeCm2SbO7", "space_group": "Imma", "property": "orbital make-up of the electronic states", "method": {"name": "r²SCAN+U (U = 2.5 eV on Fe), with Löwdin's projections of the states", "program": "our DFT code", "known_error": "In our tests on eleven compounds of Cr to Ni, VASP's U, which acts on other orbitals than our DFT code's, gave the d states 1 to 9 points more of the valence edge, in one made the lowest empty state another band's, and moved the d states' centre up by up to 0.4 eV and the anion's p down by up to 0.6 in the five where those were compared, while another choice of orbitals often changes a share by 10 to 60% of itself."}, "notes": ["Our DFT code projects the states on free atoms' orbitals, made orthogonal by Löwdin's method, and our own script averages over energy, so counts and shares are approximate.", "A shell's centre is the mean energy of the middle 80% of its filled states, over all its element's atoms, and its marks are the means around their 10% and 90% points. Its count includes its share of the bonds, so a formally empty shell has one too.", "What a shell has below the lowest energy that is counted, as in the 2s bands of N, O and F, is left out, so its count can be short.", "Energies are from the valence-band top, and states are counted down to −12 eV, or −17 for Sb 5s. A shell may have gaps between its marks, so its centre is a mean and needn't be a level. Weight in a distant band can pull a mark far out, and the centre too.", "The U lowers the filled states of the shell that it acts on and raises the empty ones, so these figures depend on its size.", "In reality the 5f states of Cm are much changed by spin–orbit coupling and by correlation, which are left out, so their figures are only a rough guide.", "The shares of the highest filled and the lowest empty state are means over any states that are degenerate with them. Those within 0.3 eV can differ, since a flatter band nearby can outweigh that state.", "The rest of the states lies in shells that aren't named, such as most elements' outer s, or in no orbital, as between the atoms. Most metals' empty p shells aren't projected on, so their neighbours' counts and shares take in part of that weight.", "The d shell of Cm is wide enough to take in part of the neighbours' states, so its weight in the filled states can be too high.", "These states are calculated without spin–orbit coupling, which would split Sb 5p.", "The remaining notes are on the crystal's structure and ground state.", "Nearly all the compounds of Cm from which the hull is built are copies of like elements' compounds, so a missing competing phase is likelier than usual.", "In our tests on oxides, the gap in r²SCAN with a U missed measured ones by 0.5 eV on average, and was about as often too wide as too narrow.", "With spin–orbit coupling a gap in r²SCAN+U is usually too narrow, so it needn't be nearer the real one than the gap without.", "r²SCAN+U can choose the wrong magnetic order, or give one to a crystal that really has none."], "structure": {"cell": {"a": 7.334, "b": 7.429, "c": 10.406}, "sites": [["Fe", "4c", 0.25, 0.25, 0.25], ["Cm", "4a", 0, 0, 0], ["Cm", "4d", 0.25, 0.25, 0.75], ["Sb", "4b", 0, 0, 0.5], ["O", "4e", 0, 0.25, 0.1671], ["O", "4e", 0, 0.25, 0.5748], ["O", "4e", 0, 0.25, 0.8738], ["O", "16j", 0.1992, 0.0395, 0.3752]], "relaxed_in": "r²SCAN+U (U = 2.5 eV on Fe)", "starting_structure": "a guess, made by putting other elements into another crystal's structure, with its cell estimated from like compounds, by learned potentials and a fit to DFT's volumes"}, "values": {"filled_shells": {"Fe 3d": {"electrons_per_atom": 5.6, "centre_eV": -6.15, "lower_mark_eV": -7.2, "upper_mark_eV": -2.3}, "Cm 6d": {"electrons_per_atom": 1.1, "centre_eV": -3.82, "lower_mark_eV": -5.6, "upper_mark_eV": -1.7}, "Cm 5f": {"electrons_per_atom": 7.1, "centre_eV": -1.37, "lower_mark_eV": -2.8, "upper_mark_eV": -0.7}, "Sb 5s": {"electrons_per_atom": 0.7, "centre_eV": -8.96, "lower_mark_eV": -9.8, "upper_mark_eV": -5.5}, "Sb 5p": {"electrons_per_atom": 1.1, "centre_eV": -5.75, "lower_mark_eV": -7.5, "upper_mark_eV": -3.6}, "O 2p": {"electrons_per_atom": 5.0, "centre_eV": -3.37, "lower_mark_eV": -6.0, "upper_mark_eV": -1.3}}, "shares_within_0.3_eV_of_the_valence_band_top_percent": {"O 2p": 47, "Cm 5f": 47, "Fe 3d": 3, "Cm 6d": 1, "the rest": 2}, "shares_within_0.3_eV_of_the_conduction_band_bottom_percent": {"Fe 3d": 88, "O 2p": 6, "Sb 5s": 2, "Cm 5f": 1, "Cm 6d": 1, "the rest": 2}, "shares_of_the_highest_filled_state_percent": {"O 2p": 53, "Cm 5f": 40, "Fe 3d": 4, "Cm 6d": 1, "the rest": 2}, "shares_of_the_lowest_empty_state_percent": {"Fe 3d": 70, "Sb 5s": 11, "O 2p": 8, "Cm 6d": 2, "the rest": 8}}, "ground_state": {"method": "r²SCAN+U", "program": "our DFT code", "energy_above_hull_meV_per_atom": 1, "magnetic_order": "antiferromagnetic"}, "run_times": {"this_property": ["Our DFT code, r²SCAN+U single point with density of states (22 atoms, 80 k-points, 891-point k-mesh for the density of states, spin-polarised): 8.9 min on 16 vCPUs (Intel Xeon)."]}}